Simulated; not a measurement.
{"formula": "CoSeO3·2H2O", "space_group": "P2_1/c", "property": "altermagnetism and spin splitting", "method": {"name": "r²SCAN+U (U = 2.3 eV on Co)", "program": "dft", "known_error": "Its classing of a given order agreed with a second analysis for all 137 antiferromagnets in our tests, so it is as sure as the calculated order and structure."}, "notes": ["The remaining notes are on the crystal's structure and ground state.", "In our tests on oxides, the gap in r²SCAN with a U missed measured ones by 0.5 eV on average, and was about as often too wide as too narrow.", "r²SCAN+U can choose the wrong magnetic order, or give one to a crystal that really has none."], "structure": {"cell": {"a": 6.511, "b": 8.72, "c": 9.29, "beta": 125.73}, "sites": [["Co", "4e", 0.1729, 0.1357, 0.0219], ["H", "4e", 0.0917, 0.1285, 0.6476], ["H", "4e", 0.3081, 0.0692, 0.629], ["H", "4e", 0.3057, 0.5173, 0.8009], ["H", "4e", 0.4344, 0.1462, 0.3775], ["Se", "4e", 0.2296, 0.656, 0.3372], ["O", "4e", 0.0841, 0.6694, 0.7649], ["O", "4e", 0.1412, 0.5963, 0.4706], ["O", "4e", 0.1662, 0.1396, 0.582], ["O", "4e", 0.4098, 0.0618, 0.2967], ["O", "4e", 0.4654, 0.2046, 0.0041]], "relaxed_in": "r²SCAN+U (U = 2.3 eV on Co)", "starting_structure": "a measured one from the Crystallography Open Database"}, "values": {"is_altermagnet": false, "largest_spin_moment_within_a_sphere_μB": 2.62, "best_other_order_less_best_altermagnet_meV_per_magnetic_atom": -1.4}, "ground_state": {"method": "r²SCAN+U", "program": "dft", "energy_above_hull_meV_per_atom": 0, "magnetic_order": "antiferromagnetic"}, "notes_on_the_results": {"notes": ["In the calculated order, spins are parallel out to 5.05 Å, and opposed in all of the Co–Co pairs at 5.09 Å and in all at 5.71 Å. The real crystal's pattern can be another.", "It isn't an altermagnet, since a translation takes one spin's atoms to the other's, which makes the two spins' bands the same at every k-point. Of the orders that were searched, the best altermagnet lies 1.4 meV per Co higher. That compares the best order of each sort on the structure and k-points of the search's rougher runs, and so leaves out what each gains by relaxing."]}}